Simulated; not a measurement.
{"formula": "K2Be(SeO4)2·2H2O", "space_group": "P2_1/c", "property": "surface energy and band edges", "of": {"face": "(1 1 0)", "termination": "OH (out of O3H3), with H (out of SeH) at 0.27 Å, O (out of O2H) at 0.68 Å, OH (out of O2H) at 0.96 Å, Se (out of SeH) at 1.37 Å, O2H2 (out of O3H3) at 1.59 Å and 2 O at 1.87 Å beneath it as cut"}, "method": {"name": "r²SCAN on a slab, with HSE06 for the band edges that are marked so", "program": "dft", "known_error": "In our tests on ten faces, ionisation energies were on average 0.4 eV off in HSE06 and 0.8 in r²SCAN, and up to 1.1 and 1.7 too low (MgO), and seven faces' affinities 0.3 and 0.4 eV off on average, and up to 0.9 and 1.2; the surface energy is untested."}, "notes": ["The band edges are the crystal's own, and leave out the face's states in the gap.", "The cut isn't flat, but goes round some atoms.", "The slab is bare and stoichiometric. A learned potential (PET-OMat) chose its cut and starting positions, from which r²SCAN relaxed it, with its middle held. A reconstruction may have been missed.", "The remaining notes are on the crystal's structure and ground state.", "The gap in r²SCAN is typically 20 to 30% too narrow, by our tests."], "caution": "Some of these results are doubtful; see the notes after them.", "values": {"surface_energy_J_per_m2": 0.31, "ionisation_energy_eV": 7.62, "electron_affinity_eV": 2.91, "ionisation_energy_hse06_eV": 8.51, "electron_affinity_hse06_eV": 2.5, "gap_at_face_eV": 4.04, "filled_surface_states_above_valence_top_eV": 0.67, "tensile_surface_stress_averaged_over_directions_N_per_m": 0.2, "outer_atoms_move_out_from_slab_middle_A": {"H": -0.79, "O": -0.06}}, "structure": {"cell": {"a": 11.452, "b": 11.88, "c": 7.464, "beta": 96.27}, "sites": [["K", "4e", 0.0929, 0.2429, 0.4782], ["K", "4e", 0.3876, 0.099, 0.8313], ["Be", "4e", 0.2338, 0.5864, 0.9122], ["H", "4e", 0.0998, 0.5118, 0.6999], ["H", "4e", 0.1943, 0.5824, 0.6008], ["H", "4e", 0.2915, 0.7291, 0.3917], ["H", "4e", 0.4027, 0.6889, 0.955], ["Se", "4e", 0.1233, 0.5518, 0.2479], ["Se", "4e", 0.3698, 0.1119, 0.3397], ["O", "4e", 0.0028, 0.0962, 0.193], ["O", "4e", 0.1291, 0.0848, 0.7415], ["O", "4e", 0.1326, 0.6099, 0.0465], ["O", "4e", 0.1581, 0.5736, 0.7145], ["O", "4e", 0.234, 0.5976, 0.3901], ["O", "4e", 0.2634, 0.1913, 0.2458], ["O", "4e", 0.3117, 0.0208, 0.4793], ["O", "4e", 0.3204, 0.6928, 0.8969], ["O", "4e", 0.4347, 0.0423, 0.1914], ["O", "4e", 0.4584, 0.1904, 0.4754]], "relaxed_in": "r²SCAN", "starting_structure": "a calculated one from the Materials Project", "slab": {"atoms": 228, "thickness_A": 24.7, "surface_cell": {"a": 7.46, "b": 16.5, "gamma": 94.3}}}, "ground_state": {"method": "r²SCAN", "program": "dft", "energy_above_hull_meV_per_atom": 0, "magnetic_order": "none"}, "notes_on_the_results": {"notes": ["Relaxing moves H atoms by up to 2.5 Å, so the values are of a face that has rearranged, and may no longer end as it was cut.", "The cut breaks 6.5 K–O (2.66 to 3.02 Å) bonds per nm², besides 1.6 H–O (1.62 Å) contacts and 4.9 H···O (1.69 to 1.70 Å) hydrogen bonds, for the two new faces together."]}, "run_times": {"this_property": ["The learned potential PET-OMat, first guess at the structure, which DFT may not use (76 atoms): 15 s on 4 vCPUs (AMD EPYC).", "The learned potential PET-OMat, screening and relaxations of candidate slabs, 6 runs: from 14 s (at most 128 atoms) to 31 min (at most 200 atoms, 9 faces) on 16 vCPUs (AMD EPYC), summing to 53 min.", "r²SCAN relaxation in a fixed cell, 6 runs (cell with vacuum): from 60 s (76 atoms, 6 k-points, 10 steps) to 4.3 min (228 atoms, 4 k-points, 9 steps) on 16 vCPUs (Intel Xeon), summing to 18 min.", "r²SCAN single point, 12 runs: from 20 s (76 atoms, 18 k-points) to 2.3 min (228 atoms, 4 k-points, cell with vacuum) on 16 vCPUs, summing to 11 min.", "r²SCAN single point with band energies, 5 runs: from 15 s (76 atoms, 6 k-points, bands at 1 k-point) to 8.6 min (228 atoms, 6 k-points, bands at 17 k-points, cell with vacuum) on 16 vCPUs (Intel Xeon), summing to 20 min.", "HSE06 single point with band energies (76 atoms, 6 k-points, bands at 1 k-point): 34 s on 32 vCPUs (Intel Xeon).", "HSE06 single point, 3 runs (cell with vacuum): from 2.0 min (76 atoms, 4 k-points) to 6.7 min (152 atoms, 2 k-points) on 16 vCPUs (Intel Xeon), summing to 12 min.", "Together these used 31 vCPU-hours.", "These runs were for 3 cuts of its faces together."]}}